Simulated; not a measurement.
{"material": "amorphous Mg₀.₆La₀.₄O₁.₂ on monolayer MoSe₂", "family": "amorphous insulators on monolayer channels", "design": {"channel": "MoSe2", "host": "Mg", "guest": "La", "share": 0.4, "nitrogen": 0}, "what": "one periodic stack of amorphous Mg₀.₆La₀.₄O₁.₂ and monolayer MoSe₂, with two interfaces", "formula": "La24Mg36Mo12H8O76Se24", "method": "A stack is periodic, with one perfect trigonal prismatic sheet of 12 formula units between the two faces of a film of the insulator. The film was melted and quenched alone by the learned potential PET-MAD, with every mass set to 25 u, and four hydrogens on each face, which extra anions balance (two H₂O in an oxide). Restraints kept it within 21 Å, the anions apart, and each hydrogen on an anion near its face. That potential, with D3's dispersion, laid the sheet on the film and set the stack's height. Then r²SCAN+rVV10 relaxed its atoms for up to about eight steps at Γ, and r²SCAN at one other k-point lined up the sheet and the film's middle by the potentials at their atoms. The insulator's edges are medians over 6 cells of the glass alone, which PET-MAD quenched and r²SCAN relaxed. They are from PBE0 with 1/ε∞ of exact exchange, in one snapshot of PET-MAD's zero-point and 300 K vibrations. The sheet is cut from the 2H crystal, as r²SCAN+rVV10 relaxes that. Its edges are the free sheet's in HSE06, each moved as spin–orbit coupling moves r²SCAN's. The code is our DFT code, but for the crystal, the spin–orbit shifts and the glass's ε∞, which are VASP's.", "check_against_measurements": {"summary": "This method failed its check, against 20 barriers for holes by photoemission on MoS₂ and WS₂ of one or more layers. A change of insulator was 1.31 eV off (root mean square), where 0.5 was allowed and predicting no change gives 1.28. The values were 1.0 eV off, and the worst, one each of TiO₂ and ZnO, 2.5 eV. Three changes of channel on silica were 0.95 eV off, against 0.57. Six conduction edges by internal photoemission were from 0.4 eV too low to 1.4 eV too high. These figures are from before hydrogen was tethered to the anions in the melt. The channel's gap, which the barrier for electrons subtracts, is unchecked, as are the density, the permittivity and the bonds.", "properties": {}}, "caveats": ["The barriers rest on the dipoles of the film's faces, which the potential and the assumed amount of hydrogen set, and the standard errors leave that out. The potential feels no long-range field, and nothing keeps a film unpolarised. So a stack's barriers are for the film's middle, between faces whose own can differ by 2 eV. An insulator that is grown on a sheet may meet it quite differently, and its screening of the sheet's gap isn't included.", "A stack has a gap if r²SCAN gives it over 0.3 eV at its one k-point. The others are averaged in, and the mean is unsound if they are the majority.", "By our own rule, a cell is partly crystallised if its cations' strongest Bragg peak is over half a perfect crystal's. Glassy ones have 0.15 to 0.4 of it, and some lie between.", "The hybrid's gaps of these glasses can miss those of real films by about 2 eV either way. Silica's is 9.9 eV against a measured 8.9 (Afanas'ev and Stesmans, 2000).", "The quick quench leaves defects in some films, such as molecules of water, or silicon with under four anions."], "this_stack": {"electron_barrier_ev": 2.815, "hole_barrier_ev": 0.78, "r2scan_gap_at_one_k_point_ev": 1.383}, "mean_of_all_stacks": {"electron_barrier_ev": 3.105, "hole_barrier_ev": 0.489, "percent_with_a_gap": 100.0}, "partly_crystallised": false, "strongest_bragg_peak_of_the_cations": 0.141, "closest_pair_across_without_hydrogen": {"atoms": "Se–O", "angstrom": 2.7}, "hydrogens_on_no_anion": 0, "oxygens_with_two_or_more_hydrogens": 0, "quench_ps": 15.6, "structure_from_learned_potential": {"lattice_angstrom": [[11.46, 0.0, 0.0], [-5.73, 9.924, 0.0], [0.0, 0.0, 25.901]], "sites_fractional": [["Mo", 0.162, 0.6588, 0.0511], ["Se", 0.8285, 0.3242, 0.9868], ["Se", 0.828, 0.3228, 0.1144], ["Mo", 0.3278, 0.9913, 0.0512], ["Se", 0.994, 0.6557, 0.9874], ["Se", 0.9951, 0.6585, 0.1144], ["Mo", 0.1627, 0.1573, 0.0501], ["Se", 0.8284, 0.8227, 0.9869], ["Se", 0.8316, 0.8258, 0.1149], ["Mo", 0.3289, 0.4892, 0.0511], ["Se", 0.995, 0.1574, 0.9863], ["Se", 0.9955, 0.1554, 0.1132], ["Mo", 0.4956, 0.825, 0.0519], ["Se", 0.1625, 0.4915, 0.9873], ["Se", 0.163, 0.4918, 0.1138], ["Mo", 0.4954, 0.3247, 0.0513], ["Se", 0.1625, 0.9907, 0.9863], ["Se", 0.1617, 0.9914, 0.1148], ["Mo", 0.6649, 0.6576, 0.0525], ["Se", 0.33, 0.3249, 0.9865], ["Se", 0.3276, 0.3225, 0.1145], ["Mo", 0.8286, 0.9899, 0.0503], ["Se", 0.4988, 0.6574, 0.9895], ["Se", 0.4952, 0.6566, 0.1153], ["Mo", 0.662, 0.1568, 0.0507], ["Se", 0.3286, 0.8256, 0.9883], ["Se", 0.3284, 0.825, 0.1153], ["Mo", 0.8285, 0.4905, 0.0516], ["Se", 0.4954, 0.1579, 0.9872], ["Se", 0.495, 0.1573, 0.1142], ["Mo", 0.9963, 0.8249, 0.0506], ["Se", 0.6628, 0.4913, 0.9877], ["Se", 0.6626, 0.4901, 0.1161], ["Mo", 0.9951, 0.3232, 0.0506], ["Se", 0.6604, 0.9891, 0.9867], ["Se", 0.6633, 0.9915, 0.115], ["O", 0.8926, 0.508, 0.2282], ["O", 0.7669, 0.7222, 0.6552], ["O", 0.6852, 0.82, 0.8544], ["O", 0.3796, 0.7143, 0.8904], ["O", 0.0594, 0.4896, 0.8322], ["O", 0.8353, 0.9812, 0.346], ["O", 0.1775, 0.9984, 0.3667], ["Mg", 0.2077, 0.2828, 0.3776], ["La", 0.0749, 0.8463, 0.4398], ["O", 0.2075, 0.5584, 0.2767], ["La", 0.2161, 0.6476, 0.3617], ["O", 0.6464, 0.0647, 0.3685], ["Mg", 0.3104, 0.8886, 0.7633], ["Mg", 0.5578, 0.7854, 0.4943], ["La", 0.2515, 0.6744, 0.6505], ["O", 0.3989, 0.8737, 0.5923], ["O", 0.524, 0.1926, 0.3356], ["O", 0.8008, 0.1288, 0.4534], ["O", 0.4807, 0.1023, 0.4375], ["O", 0.4679, 0.6708, 0.6313], ["La", 0.51, 0.3559, 0.2982], ["O", 0.5373, 0.7101, 0.7424], ["La", 0.2113, 0.0942, 0.5779], ["O", 0.0905, 0.1151, 0.8347], ["O", 0.8913, 0.4706, 0.7382], ["Mg", 0.5908, 0.9972, 0.4382], ["Mg", 0.0738, 0.6035, 0.2531], ["Mg", 0.6263, 0.8835, 0.3512], ["Mg", 0.0404, 0.4425, 0.7576], ["O", 0.0254, 0.6642, 0.3208], ["O", 0.9536, 0.1369, 0.558], ["Mg", 0.8624, 0.9151, 0.652], ["La", 0.0984, 0.2756, 0.6751], ["La", 0.4554, 0.2778, 0.4694], ["Mg", 0.0093, 0.7681, 0.5716], ["Mg", 0.5805, 0.6362, 0.6808], ["O", 0.2437, 0.2137, 0.7359], ["O", 0.6051, 0.5034, 0.7201], ["La", 0.8079, 0.5414, 0.6616], ["Mg", 0.8306, 0.3189, 0.2302], ["Mg", 0.566, 0.8561, 0.6008], ["O", 0.0071, 0.311, 0.215], ["O", 0.573, 0.2497, 0.7627], ["O", 0.6815, 0.8259, 0.5509], ["O", 0.3602, 0.4285, 0.2427], ["O", 0.2135, 0.4448, 0.4064], ["O", 0.1367, 0.792, 0.2331], ["Mg", 0.413, 0.9999, 0.6485], ["La", 0.1532, 0.9527, 0.8471], ["O", 0.3058, 0.8632, 0.3391], ["O", 0.7111, 0.9656, 0.6511], ["La", 0.3872, 0.4801, 0.57], ["Mg", 0.3436, 0.6056, 0.7642], ["Mg", 0.7755, 0.2426, 0.5037], ["O", 0.9787, 0.9168, 0.5935], ["Mg", 0.8799, 0.9481, 0.5375], ["O", 0.96, 0.4062, 0.5089], ["O", 0.7768, 0.4056, 0.5901], ["O", 0.2704, 0.2767, 0.5125], ["O", 0.314, 0.7402, 0.7961], ["Mg", 0.9076, 0.4965, 0.4527], ["Mg", 0.8538, 0.5537, 0.3569], ["O", 0.1839, 0.51, 0.5849], ["O", 0.9816, 0.0296, 0.7042], ["Mg", 0.6503, 0.2352, 0.3965], ["O", 0.084, 0.733, 0.8679], ["La", 0.8246, 0.988, 0.2536], ["Mg", 0.0357, 0.0359, 0.3393], ["Mg", 0.7114, 0.6892, 0.5829], ["Mg", 0.1941, 0.2832, 0.7954], ["Mg", 0.6133, 0.2354, 0.5909], ["O", 0.6615, 0.1119, 0.5571], ["O", 0.3805, 0.0088, 0.8295], ["La", 0.535, 0.9216, 0.8422], ["La", 0.4676, 0.6983, 0.2547], ["O", 0.6377, 0.8349, 0.4265], ["Mg", 0.5795, 0.8831, 0.7118], ["Mg", 0.9716, 0.4422, 0.5874], ["Mg", 0.3732, 0.0371, 0.3711], ["O", 0.1428, 0.8906, 0.7629], ["Mg", 0.84, 0.9831, 0.4256], ["O", 0.4077, 0.8811, 0.7021], ["La", 0.7306, 0.2165, 0.7246], ["O", 0.599, 0.9212, 0.2746], ["O", 0.6821, 0.0132, 0.7659], ["O", 0.8402, 0.3871, 0.3854], ["O", 0.4634, 0.6909, 0.3414], ["La", 0.5535, 0.242, 0.8485], ["O", 0.8353, 0.6645, 0.5379], ["Mg", 0.703, 0.475, 0.5362], ["La", 0.2407, 0.6932, 0.5158], ["O", 0.8728, 0.6426, 0.4233], ["La", 0.8515, 0.6832, 0.2477], ["La", 0.5805, 0.5813, 0.8041], ["Mg", 0.4628, 0.0089, 0.5331], ["La", 0.4524, 0.5635, 0.4147], ["O", 0.6207, 0.2297, 0.2354], ["Mg", 0.7706, 0.6881, 0.4698], ["O", 0.4533, 0.8742, 0.4869], ["Mg", 0.2095, 0.6669, 0.8582], ["O", 0.1977, 0.5096, 0.7133], ["O", 0.6966, 0.487, 0.8443], ["O", 0.1656, 0.8697, 0.5241], ["O", 0.4403, 0.1631, 0.5523], ["La", 0.07, 0.2798, 0.4881], ["O", 0.6656, 0.1451, 0.8612], ["La", 0.4413, 0.2824, 0.6956], ["O", 0.1149, 0.6578, 0.4433], ["O", 0.8915, 0.8067, 0.8152], ["Mg", 0.1467, 0.0194, 0.7141], ["O", 0.0078, 0.2594, 0.7624], ["O", 0.3545, 0.4622, 0.8039], ["O", 0.9012, 0.8871, 0.4696], ["Mg", 0.1408, 0.864, 0.3056], ["La", 0.9037, 0.2263, 0.361], ["La", 0.9092, 0.6025, 0.8153], ["O", 0.69, 0.7544, 0.2375], ["O", 0.7057, 0.5344, 0.3133], ["O", 0.1038, 0.2275, 0.3132], ["O", 0.2711, 0.0429, 0.6575], ["La", 0.8957, 0.0271, 0.7872], ["O", 0.2816, 0.2959, 0.6278], ["O", 0.9094, 0.289, 0.6458], ["Mg", 0.6107, 0.0983, 0.2947], ["O", 0.6947, 0.3504, 0.4781], ["O", 0.389, 0.6121, 0.4967], ["O", 0.9834, 0.9034, 0.2806], ["O", 0.4037, 0.3493, 0.3814], ["O", 0.0304, 0.6376, 0.6167], ["Mg", 0.8062, 0.1262, 0.6032], ["O", 0.5852, 0.5275, 0.4819], ["O", 0.8102, 0.1874, 0.2823], ["O", 0.5705, 0.1802, 0.6608], ["Mg", 0.1646, 0.3716, 0.2623], ["O", 0.5924, 0.4945, 0.5974], ["O", 0.0419, 0.1462, 0.4139], ["H", 0.5742, 0.1995, 0.2029], ["H", 0.1706, 0.8433, 0.202], ["H", 0.0419, 0.3454, 0.1812], ["H", 0.3654, 0.4052, 0.2073], ["H", 0.6935, 0.8146, 0.8913], ["H", 0.8266, 0.8024, 0.8409], ["H", 0.0215, 0.4075, 0.8518], ["H", 0.3941, 0.6766, 0.921]]}, "structure_after_r2scan": {"lattice_angstrom": [[11.46, 0.0, 0.0], [-5.73, 9.924, 0.0], [0.0, 0.0, 25.901]], "sites_fractional": [["Mo", 0.1507, 0.6444, 0.046], ["Se", 0.8175, 0.3097, 0.9813], ["Se", 0.8193, 0.3084, 0.1096], ["Mo", 0.3171, 0.977, 0.0471], ["Se", 0.9824, 0.6404, 0.9818], ["Se", 0.9842, 0.6425, 0.111], ["Mo", 0.1509, 0.1425, 0.0451], ["Se", 0.8168, 0.8064, 0.9823], ["Se", 0.8204, 0.8106, 0.1108], ["Mo", 0.319, 0.4766, 0.0458], ["Se", 0.9834, 0.1415, 0.9807], ["Se", 0.9839, 0.1402, 0.1086], ["Mo", 0.4846, 0.81, 0.0473], ["Se", 0.1528, 0.4783, 0.9814], ["Se", 0.1525, 0.4781, 0.1089], ["Mo", 0.485, 0.3109, 0.0465], ["Se", 0.1514, 0.975, 0.9821], ["Se", 0.1496, 0.9765, 0.1104], ["Mo", 0.6527, 0.6416, 0.0482], ["Se", 0.3192, 0.3103, 0.9812], ["Se", 0.3162, 0.3086, 0.1097], ["Mo", 0.8167, 0.9746, 0.0454], ["Se", 0.4892, 0.6444, 0.9841], ["Se", 0.4842, 0.6419, 0.1114], ["Mo", 0.6521, 0.1424, 0.0457], ["Se", 0.3188, 0.8129, 0.9836], ["Se", 0.3171, 0.8099, 0.1113], ["Mo", 0.818, 0.4755, 0.0471], ["Se", 0.4844, 0.1433, 0.9823], ["Se", 0.4851, 0.1436, 0.1095], ["Mo", 0.9847, 0.808, 0.0459], ["Se", 0.6521, 0.4768, 0.9827], ["Se", 0.6519, 0.4746, 0.1123], ["Mo", 0.985, 0.3092, 0.0451], ["Se", 0.6489, 0.9743, 0.9816], ["Se", 0.6529, 0.9774, 0.1108], ["O", 0.8929, 0.5004, 0.22], ["O", 0.7736, 0.7367, 0.6607], ["O", 0.6822, 0.8173, 0.8589], ["O", 0.3803, 0.7119, 0.9003], ["O", 0.0652, 0.5003, 0.838], ["O", 0.8305, 0.9792, 0.3463], ["O", 0.1692, 0.9933, 0.3644], ["Mg", 0.2039, 0.2839, 0.3801], ["La", 0.0696, 0.8467, 0.4398], ["O", 0.1994, 0.5517, 0.2732], ["La", 0.2068, 0.6404, 0.3603], ["O", 0.6347, 0.0608, 0.3618], ["Mg", 0.3168, 0.895, 0.7665], ["Mg", 0.5584, 0.8038, 0.4961], ["La", 0.2607, 0.6803, 0.6525], ["O", 0.4065, 0.8788, 0.5964], ["O", 0.5067, 0.1839, 0.3178], ["O", 0.7888, 0.1262, 0.4505], ["O", 0.4843, 0.1234, 0.426], ["O", 0.4776, 0.6795, 0.6347], ["La", 0.4861, 0.3639, 0.3033], ["O", 0.5463, 0.7208, 0.7475], ["La", 0.2184, 0.1036, 0.5796], ["O", 0.1035, 0.1301, 0.8399], ["O", 0.9078, 0.4874, 0.7416], ["Mg", 0.582, 0.0081, 0.4339], ["Mg", 0.0695, 0.6021, 0.2501], ["Mg", 0.6191, 0.8791, 0.35], ["Mg", 0.0533, 0.4556, 0.7629], ["O", 0.0112, 0.6545, 0.3178], ["O", 0.9582, 0.14, 0.5555], ["Mg", 0.8755, 0.9287, 0.6564], ["La", 0.1146, 0.2908, 0.6792], ["La", 0.4725, 0.2886, 0.4736], ["Mg", 0.0137, 0.778, 0.5745], ["Mg", 0.5857, 0.6434, 0.6852], ["O", 0.2658, 0.2304, 0.7416], ["O", 0.613, 0.5135, 0.7255], ["La", 0.8255, 0.563, 0.6686], ["Mg", 0.8377, 0.3111, 0.2255], ["Mg", 0.5749, 0.8651, 0.6053], ["O", 0.0045, 0.2907, 0.2099], ["O", 0.5953, 0.2618, 0.7632], ["O", 0.6829, 0.8343, 0.5526], ["O", 0.3526, 0.4217, 0.2387], ["O", 0.2084, 0.4465, 0.4076], ["O", 0.1311, 0.7901, 0.2312], ["Mg", 0.4182, 0.005, 0.6528], ["La", 0.1646, 0.9666, 0.8491], ["O", 0.2954, 0.8551, 0.3378], ["O", 0.7217, 0.9776, 0.6549], ["La", 0.3927, 0.4893, 0.5706], ["Mg", 0.3541, 0.6186, 0.7693], ["Mg", 0.7765, 0.2408, 0.5033], ["O", 0.9866, 0.9287, 0.5967], ["Mg", 0.8837, 0.9493, 0.5388], ["O", 0.9614, 0.4077, 0.5118], ["O", 0.7864, 0.4178, 0.6025], ["O", 0.277, 0.2852, 0.5141], ["O", 0.3199, 0.749, 0.802], ["Mg", 0.8958, 0.493, 0.4565], ["Mg", 0.8448, 0.551, 0.3589], ["O", 0.1895, 0.5137, 0.5879], ["O", 0.9959, 0.045, 0.7086], ["Mg", 0.6342, 0.2294, 0.3781], ["O", 0.0961, 0.7481, 0.8749], ["La", 0.8242, 0.9848, 0.2538], ["Mg", 0.0312, 0.0349, 0.3395], ["Mg", 0.7104, 0.6996, 0.5888], ["Mg", 0.211, 0.2995, 0.8009], ["Mg", 0.6259, 0.2435, 0.5925], ["O", 0.671, 0.1175, 0.5599], ["O", 0.3901, 0.0197, 0.8311], ["La", 0.5423, 0.9262, 0.8448], ["La", 0.4626, 0.6928, 0.2525], ["O", 0.6265, 0.8353, 0.4258], ["Mg", 0.5903, 0.8935, 0.716], ["Mg", 0.9782, 0.448, 0.5913], ["Mg", 0.3645, 0.0367, 0.3639], ["O", 0.1472, 0.8952, 0.7657], ["Mg", 0.8312, 0.9794, 0.4268], ["O", 0.4158, 0.8869, 0.7064], ["La", 0.7478, 0.2254, 0.7206], ["O", 0.5978, 0.913, 0.2719], ["O", 0.6941, 0.0263, 0.77], ["O", 0.821, 0.3803, 0.3876], ["O", 0.4602, 0.6809, 0.3387], ["La", 0.5681, 0.2496, 0.847], ["O", 0.8354, 0.6749, 0.5437], ["Mg", 0.7117, 0.4858, 0.5485], ["La", 0.2354, 0.7, 0.5167], ["O", 0.8648, 0.6392, 0.4257], ["La", 0.8421, 0.6728, 0.248], ["La", 0.5905, 0.589, 0.8079], ["Mg", 0.4715, 0.0126, 0.5399], ["La", 0.4501, 0.5713, 0.4193], ["O", 0.642, 0.1873, 0.2171], ["Mg", 0.7668, 0.6862, 0.4743], ["O", 0.4513, 0.8915, 0.4863], ["Mg", 0.2155, 0.6755, 0.8637], ["O", 0.2109, 0.5195, 0.7184], ["O", 0.712, 0.4977, 0.8485], ["O", 0.162, 0.8738, 0.5237], ["O", 0.4467, 0.1662, 0.5554], ["La", 0.0774, 0.2886, 0.4895], ["O", 0.6618, 0.1379, 0.874], ["La", 0.4561, 0.2946, 0.6938], ["O", 0.111, 0.6586, 0.4426], ["O", 0.8998, 0.8198, 0.8192], ["Mg", 0.1614, 0.0342, 0.7183], ["O", 0.0203, 0.2728, 0.7675], ["O", 0.3624, 0.4832, 0.816], ["O", 0.8946, 0.8845, 0.4702], ["Mg", 0.1299, 0.8566, 0.3047], ["La", 0.8966, 0.2228, 0.3633], ["La", 0.9231, 0.6187, 0.8184], ["O", 0.6859, 0.7445, 0.2316], ["O", 0.6985, 0.5259, 0.3121], ["O", 0.108, 0.2278, 0.3138], ["O", 0.2802, 0.0536, 0.6606], ["La", 0.908, 0.0426, 0.7905], ["O", 0.2913, 0.3055, 0.6304], ["O", 0.9221, 0.2916, 0.6474], ["Mg", 0.6092, 0.0903, 0.2853], ["O", 0.7011, 0.3624, 0.494], ["O", 0.389, 0.6271, 0.4989], ["O", 0.9738, 0.8985, 0.2794], ["O", 0.4022, 0.3521, 0.3849], ["O", 0.0446, 0.6516, 0.6182], ["Mg", 0.819, 0.1319, 0.6032], ["O", 0.5797, 0.5346, 0.4853], ["O", 0.8162, 0.1891, 0.2823], ["O", 0.5777, 0.1828, 0.662], ["Mg", 0.157, 0.3639, 0.2606], ["O", 0.5953, 0.5037, 0.6045], ["O", 0.0364, 0.1468, 0.4151], ["H", 0.5774, 0.1868, 0.1936], ["H", 0.1707, 0.8455, 0.2014], ["H", 0.0429, 0.3274, 0.1767], ["H", 0.359, 0.3976, 0.2035], ["H", 0.6903, 0.8095, 0.8957], ["H", 0.8323, 0.8133, 0.844], ["H", 0.0305, 0.4159, 0.8561], ["H", 0.3929, 0.6356, 0.8932]]}, "definitions": "The barrier for holes is the channel's valence edge less the insulator's, and that for electrons is the insulator's conduction edge less the channel's. By our own rule, the glass's valence edge passes over one filled level for every 20 anions, which in oxides usually puts it 0.2 to 0.7 eV under the highest, and with nitrogen can put it further. Its conduction edge passes over up to as many empty levels that are spread over fewer than ten atoms.", "run_times": ["r²SCAN and HSE06 on the channel in our DFT code, 2 runs (3 to 12 atoms): 10 to 58 s each on 16 vCPUs (AMD EPYC).", "melt, quench and vibrations of the glass with PET-MAD, 6 runs (110 atoms): 2,169 to 2,348 s each on 4 vCPUs (AMD EPYC).", "r²SCAN relaxation of the glass in our DFT code, 6 runs (110 atoms): 108 to 551 s each on 16 vCPUs (AMD EPYC).", "levels of the glass in our DFT code, once with HSE06 and twice with dielectric-dependent PBE0, 6 runs (110 atoms): 311 to 497 s each on 16 vCPUs (AMD EPYC).", "melt and quench of the film with PET-MAD, 16 runs (144 atoms): 2,261 to 2,611 s each on 4 vCPUs (AMD EPYC).", "relaxation of the sheet on the film with PET-MAD and D3, 16 runs (180 atoms): 464 to 1,614 s each on 4 vCPUs (AMD EPYC).", "r²SCAN+rVV10 relaxation of the stack in our DFT code, 16 runs (180 atoms): 114 to 231 s each on 16 vCPUs (AMD EPYC)."]}